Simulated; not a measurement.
{"material": "AlN with In on 4.17% of the cation sites and Gd on 4.17% of the cation sites, stress-free", "series": ["AlN with 2 X on cation sites and 2 Gd on cation sites, in a cell of 48 formula units, stress-free: the element X changes", "AlN with 2 In on cation sites and 2 X on cation sites, in a cell of 48 formula units, stress-free: the element X changes", "AlN with n In on cation sites and n Gd on cation sites, in a cell of 48 formula units, stress-free: the number n changes"], "method": "Plane-wave PAW DFT in our DFT code, with static nuclei, in a neutral periodic cell of 48 formula units, Al44In2Gd2N48. Structures were searched with the learned potential PET-MAD, which also proposed the steps, and relaxed on r²SCAN+rVV10's forces at the k-point (¼, ¼, ¼). Values in r²SCAN, PBEsol and LDA are each relaxed again in that functional, on its own lattice, and HSE06's are single points on the r²SCAN+rVV10 structures. Energies, gaps and charges are taken on four k-points that include Γ, after a search for lower electronic states, which also tries spin in the main method, and in the others if the gap is narrow. A gap is between the last filled and the first empty level there, a defect's included. The smooth cutoff is centred at 570 eV, or 510 eV in HSE06. The cell's size and c/a are free, and it keeps its hexagonal shape. The cations are in one fixed quasi-random arrangement. The 4f shell of Gd is held in the core. Coordinations are Hoppe's effective ones, with their weighted bond lengths. The dopants' and vacancies' sites aren't searched again in the reversed state, so it can differ in energy. Uniform reversal is a climbing elastic band on which the columns of atoms along c are held in step. The atoms are otherwise free. A barrier is its top over the starting state. That top wasn't tested for a second unstable direction, so a lower way may lie beside it. The polarisation is half the charge that a reversal moves along c, by Berry phases. Those phases, and the images' and the reversed state's energies, are at (¼, ¼, ¼). The steepest slope is the field along c at which the band's own path would run downhill throughout. Nothing is relaxed in a field, so it only estimates the intrinsic coercive field. Real films switch by nuclei and moving walls, at lower fields. The free path holds no atoms, and its barrier depends on the cell's size. It was searched with PET-MAD, on which its way between the saddles rests. The other methods have only the saddle that is highest in the main one.", "known_errors": ["The checks against measurements give mean differences, for r²SCAN+rVV10 unless another method is named. Our marks were set beforehand. A value's is in brackets, and changes between compositions or stresses have to be within 50% of their size, with 80% going the right way.", "The polarisation, against the remanent one of AlScN, AlBN, AlYN, AlGdN, GaScN and ZnMgO films: 7% off on 15 values (mark 10%); the changes are 37% off; 6 of 6 go the right way. This met our marks.", "The steepest slope of a uniform reversal's energy against its polarisation, in stress-free cells, against alloy films' coercive fields: 4.0 times as large on 9 values (mark 50%). This missed our marks. In clamped AlScN it's 6 times. Films switch by nuclei and moving walls.", "That slope's relative changes, against those of coercive fields: the changes are 39% off; 12 of 14 go the right way. This met our marks.", "Barriers have no measured values. Other dopants weren't checked, nor the effects of vacancies.", "VASP's r²SCAN+rVV10 differs by 1% on 6 barriers (of 228 meV per formula unit on average).", "In undoped crystals, on 24 barriers (of 409 meV per formula unit on average), the differences from the RPA are 3% for r²SCAN+rVV10, 4% for r²SCAN, 8% for PBEsol, 4% for LDA and 2% for HSE06.", "The free path is searched twice, the second time harder, and the lower sound one is kept. ", "Our DFT code warns that the Berry phases' mesh is coarse, but 2×2×4 k-points changed 7 polarisations by 0.2% at most.", "Another quasi-random arrangement of the dopants changed 12 uniform barriers by 4% on average, and 19 meV per formula unit at most."], "starting_state": {"r²SCAN+rVV10": {"a_A": 3.154, "c_A": 5.037, "c_over_a": 1.597, "mean_u": 0.3825, "least_and_most_buckling_of_a_column_A": [0.41, 0.65], "volume_per_cation_site_A3": 21.69, "by_element": {"Al": {"coordination": 4.0, "bond_A": 1.897, "bader_charge_e": 2.5}, "In": {"coordination": 4.0, "bond_A": 2.114, "bader_charge_e": 1.54}, "Gd": {"coordination": 4.0, "bond_A": 2.21, "bader_charge_e": 1.87}, "N": {"coordination": 3.8, "bond_A": 1.905, "bader_charge_e": -2.43}}}, "gap_eV": {"r²SCAN+rVV10": 4.04, "HSE06": 4.83}}, "uniform_reversal": {"by the layered hexagonal structure": {"motion": "Each buckled layer flattens, and buckles the other way.", "barrier_meV_per_formula_unit": {"r²SCAN+rVV10": 249.0, "r²SCAN": 258.3, "PBEsol": 211.9, "LDA": 212.5, "HSE06": 246.7}, "polarisation_uC_per_cm2": {"r²SCAN+rVV10": 129.9, "r²SCAN": 129.7, "PBEsol": 129.0, "LDA": 131.1}, "steepest_slope_as_a_field_there_and_back_MV_per_cm": {"r²SCAN+rVV10": [31.9, 31.4], "r²SCAN": [32.6, 32.0], "PBEsol": [27.4, 27.0], "LDA": [29.0, 28.0]}, "reversed_state's_energy_meV_per_formula_unit": {"r²SCAN+rVV10": 2.0, "r²SCAN": 2.0, "PBEsol": 2.0, "LDA": 2.1}, "r²SCAN+rVV10": {"anions'_mean_travel_against_the_cations_A": 1.184, "effective_charge_of_an_anion_over_that_travel_e": -2.97, "images": {"charge_switched_uC_per_cm2": [0.0, 7.8, 18.5, 34.3, 56.7, 83.8, 110.4, 159.9, 195.6, 221.9, 240.0, 252.0, 259.9], "energy_meV_per_formula_unit": [0.0, 17.4, 61.7, 127.2, 196.3, 238.9, 249.1, 246.6, 210.9, 140.2, 68.3, 19.2, 2.0], "largest_force_left_eV_per_A": 0.07}}, "top": {"r²SCAN+rVV10": {"a_A": 3.329, "c_A": 4.284, "c_over_a": 1.287, "mean_u": 0.4836, "least_and_most_buckling_of_a_column_A": [0.05, 0.08], "volume_per_cation_site_A3": 20.56, "by_element": {"Al": {"coordination": 4.4, "bond_A": 1.944, "bader_charge_e": 2.52}, "In": {"coordination": 4.8, "bond_A": 2.146, "bader_charge_e": 1.64}, "Gd": {"coordination": 4.9, "bond_A": 2.226, "bader_charge_e": 1.86}, "N": {"coordination": 4.3, "bond_A": 1.953, "bader_charge_e": -2.46}}}, "gap_eV": {"r²SCAN+rVV10": 3.2, "HSE06": 3.93}}}}, "lowest_free_path_found": {"search": "PET-MAD relaxed 10 paths, towards 1 reversed state. The one that was kept, by its r²SCAN+rVV10 top, began as the route by the layered hexagonal structure, taken by single columns. It has 20 high summits in PET-MAD, of which r²SCAN+rVV10 refined 2.", "barrier_meV_per_formula_unit": {"r²SCAN+rVV10": 82.6, "r²SCAN": 79.2, "PBEsol": 80.7, "LDA": 84.0, "HSE06": 79.0}, "r²SCAN+rVV10": {"barrier_eV_per_cell": 3.96, "barrier_over_the_lowest_uniform_one": 0.33, "columns_at_the_top": {"under a fifth of the way": 13, "on their way": 1, "over four fifths of the way": 10}}, "top": {"r²SCAN+rVV10": {"a_A": 3.168, "c_A": 5.076, "c_over_a": 1.602, "mean_u": 0.486, "least_and_most_buckling_of_a_column_A": [-0.66, 0.65], "volume_per_cation_site_A3": 22.07, "by_element": {"Al": {"coordination": 3.9, "bond_A": 1.892, "bader_charge_e": 2.5}, "In": {"coordination": 3.9, "bond_A": 2.111, "bader_charge_e": 1.56}, "Gd": {"coordination": 4.2, "bond_A": 2.236, "bader_charge_e": 1.89}, "N": {"coordination": 3.8, "bond_A": 1.899, "bader_charge_e": -2.43}}}, "gap_eV": {"r²SCAN+rVV10": 3.63, "HSE06": 4.37}}}, "changes": {"from": "AlN, stress-free", "the barrier to uniform reversal by the layered hexagonal structure, in meV per formula unit": {"r²SCAN+rVV10": 22.8, "r²SCAN": 23.5, "PBEsol": 17.4, "LDA": 18.4, "HSE06": 23.1, "methods_agree_on_the_sign": "yes"}, "the barrier on the lowest free path found, in meV per formula unit": {"r²SCAN+rVV10": -12.4, "r²SCAN": -12.2, "PBEsol": -11.8, "LDA": -12.0, "HSE06": -13.0, "methods_agree_on_the_sign": "yes"}, "the polarisation that reverses by the layered hexagonal structure, in μC/cm²": {"r²SCAN+rVV10": -5.1, "r²SCAN": -5.0, "PBEsol": -4.8, "LDA": -4.9, "methods_agree_on_the_sign": "yes"}}, "r²SCAN+rVV10_structure_at_the_top_by_the_layered_hexagonal_structure": {"cell_A": [[9.987, 0.0, 0.0], [0.0, 11.532, 0.0], [0.0, 0.0, 8.568]], "fractional_positions": {"Al": "0.9983 0.0025 0.9736; 0.1638 0.2492 0.9748; 0.0012 0.1661 0.2239; 0.1593 0.4149 0.2139; 0.9955 0.0015 0.4760; 0.1607 0.2500 0.4745; 0.9998 0.1665 0.7254; 0.1585 0.4154 0.7358; 0.9967 0.5009 0.9749; 0.1618 0.7515 0.9739; 0.0036 0.6670 0.2242; 0.1606 0.9165 0.2171; 0.9945 0.4989 0.4750; 0.1609 0.7541 0.4764; 0.0011 0.6651 0.7257; 0.1613 0.9173 0.7324; 0.3307 0.0012 0.9756; 0.5021 0.2427 0.9794; 0.3297 0.1695 0.2179; 0.5065 0.4066 0.2186; 0.5068 0.2414 0.4684; 0.3301 0.1662 0.7309; 0.3301 0.5021 0.9780; 0.4967 0.7556 0.9648; 0.3276 0.6762 0.2144; 0.4992 0.9227 0.2179; 0.4991 0.7571 0.4866; 0.3278 0.6752 0.7357; 0.5022 0.9214 0.7319; 0.6700 0.9996 0.9739; 0.8353 0.2477 0.9752; 0.6711 0.1630 0.2220; 0.8375 0.4096 0.2227; 0.6731 0.9990 0.4756; 0.8346 0.2477 0.4737; 0.6714 0.1617 0.7267; 0.8394 0.4124 0.7268; 0.6724 0.4948 0.9689; 0.8392 0.7532 0.9665; 0.8384 0.9206 0.2228; 0.6769 0.4942 0.4808; 0.8394 0.7533 0.4842; 0.6700 0.6686 0.7266; 0.8357 0.9184 0.7269", "In": "0.3300 0.0004 0.4733; 0.5006 0.4100 0.7268", "Gd": "0.3328 0.5018 0.4715; 0.6661 0.6677 0.2238", "N": "0.9994 0.0044 0.2130; 0.1636 0.2495 0.2117; 0.9998 0.1645 0.4688; 0.1440 0.4079 0.4608; 0.9996 0.0020 0.7198; 0.1655 0.2508 0.7208; 0.9995 0.1667 0.9638; 0.1613 0.4154 0.9723; 0.9958 0.5022 0.2134; 0.1625 0.7511 0.2122; 0.0007 0.6640 0.4707; 0.1476 0.9126 0.4626; 0.9989 0.4997 0.7195; 0.1623 0.7536 0.7212; 0.9997 0.6653 0.9626; 0.1626 0.9174 0.9699; 0.3295 0.0028 0.2052; 0.5016 0.2406 0.2140; 0.3309 0.1835 0.4632; 0.5246 0.4027 0.4531; 0.3289 0.9994 0.7305; 0.5019 0.2283 0.7161; 0.3311 0.1687 0.9684; 0.5008 0.4117 0.9776; 0.3327 0.5025 0.2007; 0.4799 0.7645 0.2087; 0.3313 0.6921 0.4670; 0.5158 0.9157 0.4676; 0.3169 0.5081 0.7371; 0.4975 0.7541 0.7250; 0.3301 0.6719 0.9665; 0.5012 0.9224 0.9644; 0.6698 0.9979 0.2127; 0.8369 0.2460 0.2172; 0.6722 0.1616 0.4632; 0.8367 0.4127 0.4674; 0.6705 0.9987 0.7200; 0.8335 0.2477 0.7152; 0.6708 0.1652 0.9687; 0.8374 0.4115 0.9649; 0.6723 0.4789 0.2097; 0.8556 0.7617 0.2151; 0.6662 0.6662 0.4879; 0.8349 0.9174 0.4689; 0.6831 0.5027 0.7214; 0.8383 0.7532 0.7178; 0.6682 0.6680 0.9506; 0.8351 0.9178 0.9641"}}, "run_times": ["one route's r²SCAN+rVV10 relaxations and elastic bands in our DFT code, with starts and steps from PET-MAD (96 atoms): 708 s on 8 vCPUs (AMD EPYC 9755).", "a search for paths with PET-MAD, and its r²SCAN+rVV10 saddles in our DFT code, 2 runs (96 atoms): 2,600 to 4,888 s each on 16 vCPUs (AMD EPYC 9755, Intel Xeon 6975P-C).", "r²SCAN+rVV10 single points in our DFT code, with a search for lower electronic states and Bader charges (96 atoms): 701 s on 8 vCPUs (AMD EPYC 9755).", "the phases, bands and saddle relaxed again in r²SCAN, in our DFT code, with steps from PET-MAD (96 atoms): 392 s on 8 vCPUs (AMD EPYC 9755).", "r²SCAN single points in our DFT code, with a search for lower electronic states (96 atoms): 211 s on 8 vCPUs (AMD EPYC 9755).", "the phases, bands and saddle relaxed again in PBEsol, in our DFT code, with steps from PET-MAD (96 atoms): 365 s on 8 vCPUs (AMD EPYC 9755).", "PBEsol single points in our DFT code, with a search for lower electronic states (96 atoms): 134 s on 8 vCPUs (AMD EPYC 9755).", "the phases, bands and saddle relaxed again in LDA, in our DFT code, with steps from PET-MAD (96 atoms): 1,417 s on 8 vCPUs (AMD EPYC 9755).", "LDA single points in our DFT code, with a search for lower electronic states (96 atoms): 132 s on 8 vCPUs (AMD EPYC 9755).", "HSE06 single points in our DFT code, with a search for lower electronic states (96 atoms): 32 s on one H100.", "r²SCAN+rVV10 single points in our DFT code, with a search for lower electronic states and Berry phases (96 atoms): 414 s on 8 vCPUs (AMD EPYC 9755).", "r²SCAN single points in our DFT code, with a search for lower electronic states and Berry phases (96 atoms): 377 s on 8 vCPUs (AMD EPYC 9755).", "PBEsol single points in our DFT code, with a search for lower electronic states and Berry phases (96 atoms): 263 s on 8 vCPUs (AMD EPYC 9755).", "LDA single points in our DFT code, with a search for lower electronic states and Berry phases (96 atoms): 247 s on 8 vCPUs (AMD EPYC 9755)."]}